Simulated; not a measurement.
{"formula": "Mg2UO2(PO4)2", "space_group": "C2/m", "property": "spin–orbit splittings at the band edges", "method": {"name": "r²SCAN with spin–orbit coupling", "program": "dft", "known_error": "In our tests on 11 semiconductors with no atom heavier than tellurium, r²SCAN's split-off energies were typically 5% under the measured ones (in Carrier and Wei, arXiv:cond-mat/0403409), while its gaps are usually too narrow, and its spin splittings have had only one test against measurement (Sakano et al., arXiv:1205.3005)."}, "notes": ["The bands, and so the gap, were made self-consistent with spin–orbit coupling, with no atom moved.", "The crystal has an inversion, which with time reversal keeps every level twofold, so no band's spins are split.", "Coordinates of k are in the reciprocal axes of the conventional cell.", "The remaining notes are on the crystal's structure and ground state.", "Where empty 5f levels set the gap, that in r²SCAN can be far narrower than a hybrid functional's, and we haven't tested it against measurement.", "With spin–orbit coupling a gap in r²SCAN is usually too narrow, so it needn't be nearer the real one than the gap without."], "values": {"r²SCAN_gap_without_the_coupling_eV": 2.17, "r²SCAN_gap_with_the_coupling_eV": 2.02, "valence_top_at": "near k = (0, 0.42, 0)", "conduction_bottom_at": "zone-boundary point k = (0.5, 0.5, −0.5)", "valence_spin_splitting_meV": 0, "valence_spin_splitting_coefficient_α_eV_Å": 0, "conduction_spin_splitting_meV": 0, "conduction_spin_splitting_coefficient_α_eV_Å": 0}, "structure": {"cell": {"a": 13.895, "b": 5.666, "c": 5.153, "beta": 110.18}, "sites": [["Mg", "4e", 0.25, 0.25, 0], ["U", "2a", 0, 0, 0], ["P", "4i", 0.3666, 0, 0.6125], ["O", "4i", 0.1237, 0, 0.9267], ["O", "4i", 0.2901, 0, 0.7679], ["O", "4i", 0.3123, 0, 0.2996], ["O", "8j", 0.0648, 0.2792, 0.3047]], "relaxed_in": "r²SCAN", "starting_structure": "a guess, made by putting other elements into another crystal's structure, and relaxing or resizing it with learned potentials"}, "ground_state": {"method": "r²SCAN", "program": "dft", "energy_above_hull_meV_per_atom": 0, "magnetic_order": "none"}, "notes_on_the_results": {"notes": ["Without the coupling, neither edge is a threefold level that lies clear of the other bands, so no split-off energy is given."]}, "run_times": {"this_property": ["r²SCAN+SOC single point with band energies (15 atoms, 48 k-points, with a search for the band edges over many further k-points): 13 s on 16 vCPUs (Intel Xeon)."]}}